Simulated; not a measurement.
{"formula": "Mg2AgAl3", "space_group": "P6_3/mmc", "property": "relaxed structure and formation energy", "method": {"name": "r²SCAN", "program": "dft", "known_error": "On alloys and other crystals with few anions or none in our tests, it missed measured formation enthalpies by 0.05 eV per atom and volumes by 1.5% on average. Its competing phases and elements may have used any of our builds. Put on one zero, their energies agreed within 0.13 meV per atom in nine of ten, but about one magnetic run in fifty ended in another state."}, "notes": ["A learned potential took the relaxation's first steps, and DFT finished it. No distortion of lower symmetry was looked for, except any that an order of spins or orbitals brings, so the crystal may be unstable against one.", "The hull is built from a list of measured and predicted phases of these elements, in the same method. Most of those were relaxed by a learned potential and then loosely by DFT, which in a few left the potential's cell as it was.", "In our tests the cohesive energies of 22 transition metals missed by 0.4 eV per atom on average, and a compound carries its elements' errors in proportion.", "The states at the Fermi level are averaged over about 0.1 eV.", "The formation energy is relative to hcp Mg, fcc Ag and fcc Al.", "Our list of phases has no other structure of this formula, so none was compared."], "structure": {"cell": {"a": 5.399, "c": 8.582}, "sites": [["Mg", "4f", "1/3", "2/3", 0.0656], ["Ag", "2a", 0, 0, 0], ["Al", "6h", 0.8289, 0.6578, 0.25]], "relaxed_in": "r²SCAN", "before_relaxation": {"source": "a guess, made by putting other elements into another crystal's structure, and relaxing or resizing it with learned potentials", "space_group": "P6_3/mmc", "cell": {"a": 5.397, "c": 8.578}, "sites": [["Mg", "4f", "1/3", "2/3", 0.0652], ["Ag", "2a", 0, 0, 0], ["Al", "6h", 0.8294, 0.6588, 0.25]]}}, "values": {"formation_energy_eV_per_atom": -0.082, "energy_above_hull_meV_per_atom": 8, "cohesive_energy_eV_per_atom": 2.93, "band_gap_eV": 0.0, "states_at_fermi_level_per_eV_per_atom": 0.36, "unenhanced_sommerfeld_coefficient_mJ_per_K2_per_mol_of_atoms": 0.84, "density_g_per_cm3": 3.64, "volume_Å3_per_atom": 18.05, "magnetic_order": "none", "dimensions_of_bonding": 3, "is_polar": false, "nearest_neighbours_Å": {"Al–Al": 2.63, "Ag–Al": 2.68, "Mg–Al": 3.1}, "neighbours": {"Mg": "9 Al (3 at 3.10 and 6 at 3.13 Å), 4 Mg (1 at 3.16 and 3 at 3.31 Å) and 3 Ag at 3.17 Å", "Ag": "6 Al at 2.68 Å and 6 Mg at 3.17 Å [icosahedron]", "Al": "4 Al (2 at 2.63 and 2 at 2.77 Å), 2 Ag at 2.68 Å and 6 Mg (2 at 3.10 and 4 at 3.13 Å) [icosahedron]"}, "lowest_mixture_of_other_formulas": [{"formula": "Mg3Ag2Al", "space_group": "Fd-3m", "share_of_atoms": 0.5, "formation_energy_eV_per_atom": -0.174, "structure_is_by_analogy": true}, {"formula": "MgAl2", "space_group": "P6_3/mmc", "share_of_atoms": 0.25, "formation_energy_eV_per_atom": -0.012, "structure_is_from": "the Materials Project"}, {"formula": "Al", "share_of_atoms": 0.25}], "energy_above_that_mixture_meV_per_atom": 8}, "notes_on_the_results": {"notes": ["The relaxed crystal is itself among the listed phases, one built by analogy with a form of Ce₂AgAl₃.", "No moments survive from a start with parallel spins."]}, "run_times": {"relaxation_and_ground_state": ["The learned potential PET-MAD, first guess at the structure, which DFT may not use (12 atoms): 13 s on 4 vCPUs (AMD EPYC).", "r²SCAN single point, 4 runs (12 atoms): from 7 s (196 k-points, light settings) to 13 s (196 k-points, spin-polarised, light settings) on 4 vCPUs (AMD EPYC), summing to 40 s.", "r²SCAN relaxation (12 atoms, 245 k-points, 4 steps): 7 s on 16 vCPUs (AMD EPYC).", "r²SCAN single point with band energies (12 atoms, 320 k-points, bands at 95 k-points): 9 s on 16 vCPUs (AMD EPYC).", "Together these used 7.8 vCPU-minutes."]}}